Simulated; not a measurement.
{"formula": "TiNi14Cu", "space_group": "P4/mmm", "property": "magnetocrystalline anisotropy and orbital moments", "method": {"name": "r²SCAN with spin–orbit coupling, in the projected form, by second variation, summed by tetrahedra, without the spins' canting", "program": "dft", "known_error": "On 20 ferromagnetic metals in our tests, given their measured structures and orders, it had the measured easy direction for 16 and the anisotropy constant within a factor of two for 10, but another order can reverse its sign. r²SCAN has no unique form for spins that can tilt. On 60 random magnets with small cells, in the DFT code but with smearing, older PAW data and coarser k-meshes, the spin–orbit part in its multicollinear form, which we trust less, differed from the projected form's by a median of 21%, and had the other sign for 6."}, "notes": ["The anisotropy is for 0 K, and includes the dipolar energy. We haven't tested the orbital moments against measurements.", "An element's sites are numbered as they come in the structure.", "The remaining notes are on the crystal's structure and ground state.", "r²SCAN can give a metal moments that are too large, or that the real one lacks, and can choose the wrong order."], "values": {"anisotropy_constant_MJ_per_m3": -0.23, "anisotropy_energy_meV_per_magnetic_atom": -0.021, "easy_plane_at_right_angles_to": "c", "direction_is_clear_of_the_k_point_error": true, "field_that_turns_it_out_of_the_plane_T": 1.1, "spin_magnetisation_T": 0.54, "orbital_moments_μB": {"spins along c": {"Ti": -0.006, "Ni1": 0.077, "Ni2": 0.068, "Ni3": 0.047, "Ni4": 0.019, "Ni5": 0.042}, "spins along a": {"Ti": -0.009, "Ni1": 0.07, "Ni2": 0.083, "Ni3": 0.046, "Ni4": 0.031, "Ni5": 0.039}}}, "structure": {"cell": {"a": 4.963, "c": 7.023}, "sites": [["Ti", "1a", 0, 0, 0], ["Ni", "1b", 0, 0, 0.5], ["Ni", "1d", 0.5, 0.5, 0.5], ["Ni", "2e", 0, 0.5, 0.5], ["Ni", "2f", 0, 0.5, 0], ["Ni", "8r", 0.2515, 0.2515, 0.2549], ["Cu", "1c", 0.5, 0.5, 0]], "relaxed_in": "r²SCAN", "starting_structure": "a calculated one from the Alexandria database"}, "ground_state": {"method": "r²SCAN", "program": "dft", "energy_above_hull_meV_per_atom": 51, "magnetic_order": "ferromagnetic"}, "notes_on_the_results": {"notes": ["Spin–orbit coupling is added to the collinear state by second variation. In r²SCAN the spin moments within atomic spheres are Ti −0.26, Ni1 0.95, Ni2 0.79, Ni3 0.75, Ni4 0.43, Ni5 0.63 μB. The magnetic atoms are taken to be those of Ni1, Ni2, Ni3 and Ni5.", "The spins lie in the plane at right angles to c. Along c they cost 0.0206 meV per magnetic atom more, so K = −0.228 MJ/m³, to within about 0.057 from the k-points and how they are summed.", "In meV per magnetic atom, the energy along a less that along c is made of −0.0180 from spin–orbit coupling in second variation with smearing, −0.0007 from removing the smearing and −0.0018 from the dipolar fields between the atoms (without a sample's shape). Half the change in each element's spin–orbit energy is Ti −0.0006, Ni −0.0195, Cu +0.0026. That splits what two elements cause together equally between them, and would add up to the first part if second order were exact.", "Orbital moments are means over a site's atoms, projected on orthogonalised (Löwdin) atomic orbitals, in second variation, and positive where parallel to the atom's spin.", "As a magnet it has no easy axis, and so no magnetic hardness.", "The dipolar part is summed over the spin density of the run without spin–orbit coupling. It leaves out each atom's field on itself, taking an atom to be all the points that lie nearest to it.", "In its projected form, r²SCAN sees the spin density only along the direction that is being tested, so a tilt of the spins away from that direction has no exchange field. Symmetry lets the spins cant when they lie along some of these directions. The projected form leaves out the energy of that canting, which can exceed the whole anisotropy, and reverse its sign.", "By the DFT code's own check, the state without spin–orbit coupling may be unstable. No lower one was sought, and it could have another anisotropy.", "The finest k-mesh has 1,728 points. The directions' energies are summed on it by tetrahedra, which have no smearing but converge more slowly with the k-mesh. The density, the spin and orbital moments and the elements' shares have a Gaussian smearing of 0.1 eV. The PAW data and the cutoff, of 528 eV, are the defaults of the DFT code."]}, "run_times": {"this_property": ["r²SCAN single point (16 atoms, 216 k-points, spin-polarised): 26 s on 4 vCPUs (Intel Xeon).", "NumPy and SciPy, dipolar sum over the spin density: 7 s on 4 vCPUs (Intel Xeon).", "r²SCAN single point with force-theorem magnetic anisotropy, continued from the converged state (16 atoms, 216 k-points, 1,728-point k-mesh for the non-self-consistent bands, spin-polarised): 5.3 min on 4 vCPUs (Intel Xeon).", "Together these used 23 vCPU-minutes."]}}